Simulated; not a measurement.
{"series": "Ions by the loss of Br from SbH₃₋ₙBrₙ, in the gas", "what_changes": "the number of H ligands that Br replaces, n", "about": "These values are gathered from the members' own records, and the series may have further members that aren't given here. A pair of members is compared in the methods that have both. The methods disagree on it if two put it in opposite orders, each by more than any stated margin, and it's otherwise too close to tell if one is within that margin. Signs are counted likewise. A percentage is null where the mean size is within the margin. Agreement between methods doesn't show that they're right.", "quantities": [{"quantity": "the threshold at 0 K of dissociative attachment, with the electron on what is lost, in eV", "methods_and_checks": ["A threshold is the least energy that an electron has to bring for the parts at rest, with no barrier or resonance calculated, and a negative one means that the step gives out energy. Single points in PySCF, in a triple-zeta basis with diffuse functions (quadruple zeta for CCSD(T)), on ωB97X-D3(BJ) structures, with a shared spin–orbit shift and, unless the value is vertical, zero-point energy. A member may never have been made. Each ion has the lowest form that any start reached. Other isomers weren't searched for, and may lie lower. Thresholds of attachment aren't checked against measurements."], "members": [{"member": "e⁻ + SbH2Br → SbH2 + Br⁻", "ωB97M-V": -0.64, "PBE0-D3(BJ)": -0.55, "r²SCAN-D4": -0.62, "B2GP-PLYP-D3(BJ)": -0.57, "CCSD(T)": -0.63}, {"member": "e⁻ + SbHBr2 → SbHBr + Br⁻", "ωB97M-V": -0.61, "PBE0-D3(BJ)": -0.51, "r²SCAN-D4": -0.57, "B2GP-PLYP-D3(BJ)": -0.52, "CCSD(T)": -0.58}, {"member": "e⁻ + SbBr3 → SbBr2 + Br⁻", "ωB97M-V": -0.59, "PBE0-D3(BJ)": -0.49, "r²SCAN-D4": -0.53, "B2GP-PLYP-D3(BJ)": -0.49, "CCSD(T)": -0.55}], "agreement": {"margin": 0.05, "all methods": {"on_each_member's_sign": {"agree": 3, "disagree": 0}, "on_each_pair's_order": {"agree": 0, "disagree": 0, "too_close_to_tell": 3}}, "PBE0-D3(BJ) against ωB97M-V": {"on_each_member's_sign": {"agree": 3, "disagree": 0}, "on_each_pair's_order": {"agree": 0, "disagree": 0, "too_close_to_tell": 3}, "mean_difference": 0.0967, "mean_absolute_difference_as_percent_of_the_mean_size": 15.8, "mean_absolute_difference_in_changes_between_members_as_percent_of_their_mean_size": null}, "r²SCAN-D4 against ωB97M-V": {"on_each_member's_sign": {"agree": 3, "disagree": 0}, "on_each_pair's_order": {"agree": 0, "disagree": 0, "too_close_to_tell": 3}, "mean_difference": 0.04, "mean_absolute_difference_as_percent_of_the_mean_size": 6.5, "mean_absolute_difference_in_changes_between_members_as_percent_of_their_mean_size": null}, "B2GP-PLYP-D3(BJ) against ωB97M-V": {"on_each_member's_sign": {"agree": 3, "disagree": 0}, "on_each_pair's_order": {"agree": 0, "disagree": 0, "too_close_to_tell": 3}, "mean_difference": 0.0867, "mean_absolute_difference_as_percent_of_the_mean_size": 14.1, "mean_absolute_difference_in_changes_between_members_as_percent_of_their_mean_size": null}, "CCSD(T) against ωB97M-V": {"on_each_member's_sign": {"agree": 3, "disagree": 0}, "on_each_pair's_order": {"agree": 0, "disagree": 0, "too_close_to_tell": 3}, "mean_difference": 0.0267, "mean_absolute_difference_as_percent_of_the_mean_size": 4.3, "mean_absolute_difference_in_changes_between_members_as_percent_of_their_mean_size": null}}}, {"quantity": "the threshold at 0 K of dissociative ionisation, in eV", "methods_and_checks": ["A threshold is the least energy that an electron has to bring for the parts at rest, with no barrier or resonance calculated, and a negative one means that the step gives out energy. Single points in PySCF, in a triple-zeta basis with diffuse functions (quadruple zeta for CCSD(T)), on ωB97X-D3(BJ) structures, with a shared spin–orbit shift and, unless the value is vertical, zero-point energy. A member may never have been made. Each ion has the lowest form that any start reached. Other isomers weren't searched for, and may lie lower. The check that follows covers only the members that are marked as within it. On 16 measured thresholds of dissociative ionisation (of halomethanes, three hydrides and three carbonyls), ωB97M-V is off by a mean of 0.25 eV (2.1%), which passes the limit of 3% that was set beforehand, as do its trends."], "members": [{"member": "e⁻ + SbH2Br → SbH2⁺ + Br + 2 e⁻", "ωB97M-V": 11.23, "PBE0-D3(BJ)": 11.45, "r²SCAN-D4": 11.58, "B2GP-PLYP-D3(BJ)": 11.28, "CCSD(T)": 11.23}, {"member": "e⁻ + SbHBr2 → SbHBr⁺ + Br + 2 e⁻", "ωB97M-V": 10.97, "PBE0-D3(BJ)": 11.11, "r²SCAN-D4": 11.17, "B2GP-PLYP-D3(BJ)": 10.99, "CCSD(T)": 10.96}, {"member": "e⁻ + SbBr3 → SbBr2⁺ + Br + 2 e⁻", "ωB97M-V": 10.78, "PBE0-D3(BJ)": 10.87, "r²SCAN-D4": 10.89, "B2GP-PLYP-D3(BJ)": 10.79, "CCSD(T)": 10.78}], "agreement": {"margin": 0.05, "all methods": {"on_each_member's_sign": {"agree": 3, "disagree": 0}, "on_each_pair's_order": {"agree": 3, "disagree": 0}}, "PBE0-D3(BJ) against ωB97M-V": {"on_each_member's_sign": {"agree": 3, "disagree": 0}, "on_each_pair's_order": {"agree": 3, "disagree": 0}, "mean_difference": 0.15, "mean_absolute_difference_as_percent_of_the_mean_size": 1.4, "mean_absolute_difference_in_changes_between_members_as_percent_of_their_mean_size": 28.9}, "r²SCAN-D4 against ωB97M-V": {"on_each_member's_sign": {"agree": 3, "disagree": 0}, "on_each_pair's_order": {"agree": 3, "disagree": 0}, "mean_difference": 0.22, "mean_absolute_difference_as_percent_of_the_mean_size": 2.0, "mean_absolute_difference_in_changes_between_members_as_percent_of_their_mean_size": 53.3}, "B2GP-PLYP-D3(BJ) against ωB97M-V": {"on_each_member's_sign": {"agree": 3, "disagree": 0}, "on_each_pair's_order": {"agree": 3, "disagree": 0}, "mean_difference": 0.0267, "mean_absolute_difference_as_percent_of_the_mean_size": 0.2, "mean_absolute_difference_in_changes_between_members_as_percent_of_their_mean_size": 8.9}, "CCSD(T) against ωB97M-V": {"on_each_member's_sign": {"agree": 3, "disagree": 0}, "on_each_pair's_order": {"agree": 3, "disagree": 0}, "mean_difference": -0.00333, "mean_absolute_difference_as_percent_of_the_mean_size": 0.0, "mean_absolute_difference_in_changes_between_members_as_percent_of_their_mean_size": 2.2}}}, {"quantity": "the threshold at 0 K of dissociative attachment, with the electron on what remains, in eV", "methods_and_checks": ["A threshold is the least energy that an electron has to bring for the parts at rest, with no barrier or resonance calculated, and a negative one means that the step gives out energy. Single points in PySCF, in a triple-zeta basis with diffuse functions (quadruple zeta for CCSD(T)), on ωB97X-D3(BJ) structures, with a shared spin–orbit shift and, unless the value is vertical, zero-point energy. A member may never have been made. Each ion has the lowest form that any start reached. Other isomers weren't searched for, and may lie lower. Thresholds of attachment aren't checked against measurements."], "members": [{"member": "e⁻ + SbH2Br → SbH2⁻ + Br", "ωB97M-V": 1.28, "PBE0-D3(BJ)": 1.42, "r²SCAN-D4": 1.43, "B2GP-PLYP-D3(BJ)": 1.42, "CCSD(T)": 1.3}, {"member": "e⁻ + SbHBr2 → SbHBr⁻ + Br", "ωB97M-V": 0.92, "PBE0-D3(BJ)": 1.11, "r²SCAN-D4": 1.16, "B2GP-PLYP-D3(BJ)": 1.08, "CCSD(T)": 0.96}, {"member": "e⁻ + SbBr3 → SbBr2⁻ + Br", "note": "The methods disagree on the spin of SbBr2⁻: the singlet is lower in ωB97M-V, by up to 0.03 eV. The relaxed SbBr2⁻ is taken as the triplet in every method.", "ωB97M-V": 0.68, "PBE0-D3(BJ)": 0.8, "r²SCAN-D4": 0.8, "B2GP-PLYP-D3(BJ)": 0.79, "CCSD(T)": 0.72}], "agreement": {"margin": 0.05, "all methods": {"on_each_member's_sign": {"agree": 3, "disagree": 0}, "on_each_pair's_order": {"agree": 3, "disagree": 0}}, "PBE0-D3(BJ) against ωB97M-V": {"on_each_member's_sign": {"agree": 3, "disagree": 0}, "on_each_pair's_order": {"agree": 3, "disagree": 0}, "mean_difference": 0.15, "mean_absolute_difference_as_percent_of_the_mean_size": 15.6, "mean_absolute_difference_in_changes_between_members_as_percent_of_their_mean_size": 11.7}, "r²SCAN-D4 against ωB97M-V": {"on_each_member's_sign": {"agree": 3, "disagree": 0}, "on_each_pair's_order": {"agree": 3, "disagree": 0}, "mean_difference": 0.17, "mean_absolute_difference_as_percent_of_the_mean_size": 17.7, "mean_absolute_difference_in_changes_between_members_as_percent_of_their_mean_size": 20.0}, "B2GP-PLYP-D3(BJ) against ωB97M-V": {"on_each_member's_sign": {"agree": 3, "disagree": 0}, "on_each_pair's_order": {"agree": 3, "disagree": 0}, "mean_difference": 0.137, "mean_absolute_difference_as_percent_of_the_mean_size": 14.2, "mean_absolute_difference_in_changes_between_members_as_percent_of_their_mean_size": 8.3}, "CCSD(T) against ωB97M-V": {"on_each_member's_sign": {"agree": 3, "disagree": 0}, "on_each_pair's_order": {"agree": 3, "disagree": 0}, "mean_difference": 0.0333, "mean_absolute_difference_as_percent_of_the_mean_size": 3.5, "mean_absolute_difference_in_changes_between_members_as_percent_of_their_mean_size": 3.3}}}]}